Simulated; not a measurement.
{"formula": "Li3In3RhO8", "space_group": "R-3m", "property": "effective masses", "method": {"name": "r²SCAN without spin–orbit coupling or phonons, as the bare bands' conductivity masses, averaged over each edge's carriers at 300 K", "program": "The DFT code and BoltzTraP2 26.3.1", "known_error": "We have no test on magnets or on bands as narrow as its holes', whose masses depend strongly on the functional, and whose real carriers often hop as small polarons."}, "notes": ["A carrier's mass is the harmonic mean over directions.", "The distance to the next band is the least at one k-point, among the states within 0.1 eV of the edge.", "A density-of-states mass is that of one band with both spins which would hold as many carriers.", "Spin–orbit coupling on its heavy atoms can change the masses markedly.", "The moments are held in their order, which a real crystal may have lost at 300 K. Another order, even of nearly the same energy, can halve or double a heavy mass.", "Coordinates of k are in the reciprocal axes of the conventional cell.", "The remaining notes are on the crystal's structure and ground state.", "r²SCAN can choose the wrong magnetic order, or give one to a crystal that really has none."], "caution": "Some of these results are doubtful; see the notes after them.", "values": {"electron_mass_mₑ": 2.6, "electron_masses_by_direction_mₑ": {"in the ab plane": 2.0, "along c": 6.4}, "electron_density_of_states_mass_mₑ": 1.6, "effective_density_of_conduction_states_at_300_K_per_cm3": 5.3e+19, "conduction_bottom_at": "zone-boundary point k = (0, 0, 1.5)", "distance_to_the_next_conduction_band_of_its_spin_eV": 2.64, "distance_to_the_conduction_bottom_of_the_other_spin_eV": 2.18, "hole_mass_mₑ": 8.4, "hole_masses_by_direction_mₑ": {"in the ab plane": 6.3, "along c": 27}, "hole_density_of_states_mass_mₑ": 9.2, "effective_density_of_valence_states_at_300_K_per_cm3": 6.9e+20, "valence_top_at": "Γ", "distance_to_the_next_valence_band_of_its_spin_eV": 0.0, "distance_to_the_valence_top_of_the_other_spin_eV": 0.23}, "structure": {"cell": {"a": 6.332, "c": 14.633}, "sites": [["Li", "9d", 0.5, 0, 0.5], ["In", "9e", 0.5, 0, 0], ["Rh", "3a", 0, 0, 0], ["O", "6c", 0, 0, 0.2541], ["O", "18h", 0.1533, 0.8467, 0.0753]], "relaxed_in": "r²SCAN", "starting_structure": "a calculated one from the Alexandria database"}, "ground_state": {"method": "r²SCAN", "program": "dft", "energy_above_hull_meV_per_atom": 63, "magnetic_order": "ferromagnetic"}, "notes_on_the_results": {"notes": ["Two bands of one spin meet at the valence top, to within 5 meV.", "The gap of these bands, 0.24 eV, is well under HSE06's, 1.62, but HSE06 can overstate the gaps of such compounds, so either may be the nearer.", "The real crystal may be a metal, without these band edges.", "The remaining notes are on the crystal's structure and ground state.", "Without a U, the gap in r²SCAN of a compound with moments on an open d shell can be several times too narrow.", "The ground state leaves out spin–orbit coupling, which is strong on Rh, and can change or remove the moments, and with them the order and any gap."]}, "run_times": {"this_property": ["r²SCAN single point with band energies, 5 runs (15 atoms, 6×6×6 k-mesh, spin-polarised): from 14 s (bands at 75 k-points) to 35 s (bands at 320 k-points) on 16 vCPUs (Intel Xeon), summing to 2.0 min.", "BoltzTraP2, band interpolation and Boltzmann transport (15 atoms, 5 bands, 345 irreducible k-points): 6 s on 4 vCPUs (Intel Xeon).", "Together these used 33 vCPU-minutes."]}}